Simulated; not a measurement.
{"material": "amorphous Sc₀.₈Ga₀.₂O₁.₅ on InAlAs₂", "family": "amorphous insulators on silicon, germanium and other cubic channels", "design": {"channel": "InAlAs2", "host": "Sc", "guest": "Ga", "share": 0.2, "nitrogen": 0}, "what": "one periodic stack of amorphous Sc₀.₈Ga₀.₂O₁.₅ and InAlAs₂(001), with two interfaces", "formula": "Al24Ga12In24Sc48As40O102", "method": "A stack is periodic, with two abrupt interfaces on InAlAs₂(001), and has no native oxide, interlayer, hydrogen or fixed charge. Both of the channel's faces end in Al and In. The insulator has just enough extra anions to take the electrons of the faces' cut bonds. The channel is an unstrained, ordered cell of eight atoms, and not a random alloy. The insulator was melted and quenched between the faces by the learned potential PET-MAD, with every mass set to 25 u, under restraints that keep the channel whole, its back bonds free of anions, the anions apart and the film unpolarised. Then r²SCAN relaxed it for up to about eight steps at one k-point, with the channel's inner planes held, and lined up the two sides by the potentials at their atoms. The insulator's edges are medians over 6 cells of the glass alone, which PET-MAD quenched and r²SCAN relaxed. They are from PBE0 with 1/ε∞ of exact exchange, in one snapshot of PET-MAD's zero-point and 300 K vibrations. The channel's edges are HSE06's at r²SCAN's lattice, with the valence edge raised as spin–orbit coupling raises r²SCAN's. The code is our DFT code, but for the channel's lattice and spin–orbit shift and the glass's ε∞, which are VASP's.", "check_against_measurements": {"summary": "This method failed its check, against internal photoemission from one group on 12 channels and photoemission from seven groups on silicon. Between channels, a change in the insulator's conduction edge over the channel's valence edge was 0.68 eV off (root mean square), where 0.5 was allowed and predicting no change gives 0.70. A change of insulator was 0.69 eV off for electrons, against 0.64, and 0.87 for holes, against 0.92. Without silica, both were about twice as far off as predicting no change. Against internal photoemission, the conduction edges of insulators other than silica lay 0.5 eV too low on silicon, on average, and 0.5 eV too high on germanium. Barriers for holes were 0.7 eV too high on average, and Al₂O₃'s and HfO₂'s on silicon 0.9 to 2.3 eV too high. Nine of the alloy channels weren't compared, SiGe among them. The channel's gap, which the barrier for electrons subtracts, is unchecked, as are the density, the permittivity and the bonds.", "properties": {}}, "caveats": ["The potential feels no long-range field, and it sets where the ions near the interface end up, and so the interface's dipole. Melting eight pairs again in r²SCAN moved their mean barriers by up to 0.7 eV, and the standard errors leave that out.", "A stack has a gap if r²SCAN gives it over 0.3 eV at its one k-point. The others are averaged in, and the mean is unsound if they are the majority.", "By our own rule, a cell is partly crystallised if its cations' strongest Bragg peak is over half a perfect crystal's. Glassy ones have 0.15 to 0.4 of it, and some lie between.", "The hybrid's gaps of these glasses can miss those of real films by about 2 eV either way. Silica's is 9.9 eV against a measured 8.9 (Afanas'ev and Stesmans, 2000)."], "this_stack": {"electron_barrier_ev": 1.439, "hole_barrier_ev": 2.978, "r2scan_gap_at_one_k_point_ev": 1.872}, "mean_of_all_stacks": {"electron_barrier_ev": 1.588, "hole_barrier_ev": 2.828, "percent_with_a_gap": 100.0}, "partly_crystallised": false, "strongest_bragg_peak_of_the_cations": 0.263, "mean_atom_of_the_channel_faces": {"bonds_to_insulator_anions": 2.062, "bonds_to_insulator_cations": 0.375, "bonds_along_the_face": 0.0, "share_with_under_four_bonds": 0.0}, "largest_force_left_ev_angstrom": 0.103, "quench_ps": 13.8, "structure_from_learned_potential": {"lattice_angstrom": [[11.771, 0.0, 0.0], [0.0, 11.771, 0.0], [0.0, 0.0, 32.254]], "sites_fractional": [["Al", 0.9997, 0.9828, 0.4572], ["In", 0.2554, 0.3064, 0.4548], ["Al", 0.0313, 0.5516, 0.4589], ["In", 0.25, 0.7429, 0.445], ["Al", 0.5372, 0.0267, 0.4776], ["In", 0.7385, 0.2399, 0.4493], ["Al", 0.5115, 0.4927, 0.4651], ["In", 0.7346, 0.73, 0.4577], ["As", 0.1035, 0.3972, 0.4088], ["As", 0.3899, 0.1358, 0.4233], ["As", 0.1159, 0.8786, 0.4068], ["As", 0.4018, 0.6217, 0.4101], ["As", 0.6111, 0.3783, 0.4097], ["As", 0.8967, 0.1229, 0.4113], ["As", 0.6108, 0.8863, 0.4196], ["As", 0.8914, 0.6388, 0.4111], ["Al", 0.0022, 0.253, 0.3652], ["In", 0.2619, 0.0132, 0.3682], ["Al", 0.0013, 0.754, 0.3629], ["In", 0.2562, 0.5081, 0.3645], ["Al", 0.4974, 0.248, 0.3672], ["In", 0.7501, 0.9985, 0.3679], ["Al", 0.5037, 0.7572, 0.3672], ["In", 0.7546, 0.5032, 0.3663], ["As", 0.1142, 0.125, 0.3193], ["As", 0.3858, 0.375, 0.3193], ["As", 0.1142, 0.625, 0.3193], ["As", 0.3858, 0.875, 0.3193], ["As", 0.6142, 0.125, 0.3193], ["As", 0.8858, 0.375, 0.3193], ["As", 0.6142, 0.625, 0.3193], ["As", 0.8858, 0.875, 0.3193], ["Al", 0.0, 0.0, 0.2737], ["In", 0.25, 0.25, 0.2737], ["Al", 0.0, 0.5, 0.2737], ["In", 0.25, 0.75, 0.2737], ["Al", 0.5, 0.0, 0.2737], ["In", 0.75, 0.25, 0.2737], ["Al", 0.5, 0.5, 0.2737], ["In", 0.75, 0.75, 0.2737], ["As", 0.1142, 0.375, 0.2281], ["As", 0.3858, 0.125, 0.2281], ["As", 0.1142, 0.875, 0.2281], ["As", 0.3858, 0.625, 0.2281], ["As", 0.6142, 0.375, 0.2281], ["As", 0.8858, 0.125, 0.2281], ["As", 0.6142, 0.875, 0.2281], ["As", 0.8858, 0.625, 0.2281], ["Al", 0.0, 0.25, 0.1825], ["In", 0.25, 0.0, 0.1825], ["Al", 0.0, 0.75, 0.1825], ["In", 0.25, 0.5, 0.1825], ["Al", 0.5, 0.25, 0.1825], ["In", 0.75, 0.0, 0.1825], ["Al", 0.5, 0.75, 0.1825], ["In", 0.75, 0.5, 0.1825], ["As", 0.1142, 0.125, 0.1369], ["As", 0.3858, 0.375, 0.1369], ["As", 0.1142, 0.625, 0.1369], ["As", 0.3858, 0.875, 0.1369], ["As", 0.6142, 0.125, 0.1369], ["As", 0.8858, 0.375, 0.1369], ["As", 0.6142, 0.625, 0.1369], ["As", 0.8858, 0.875, 0.1369], ["Al", 0.9975, 0.0066, 0.0888], ["In", 0.2507, 0.2476, 0.0908], ["Al", 0.0052, 0.4969, 0.091], ["In", 0.2536, 0.7436, 0.0881], ["Al", 0.5015, 0.0001, 0.0917], ["In", 0.7505, 0.2462, 0.0895], ["Al", 0.5048, 0.4983, 0.0879], ["In", 0.7506, 0.7468, 0.0922], ["As", 0.1264, 0.3803, 0.045], ["As", 0.3827, 0.1166, 0.0447], ["As", 0.1081, 0.8722, 0.0431], ["As", 0.3952, 0.6234, 0.0397], ["As", 0.6168, 0.3652, 0.0398], ["As", 0.8874, 0.1339, 0.04], ["As", 0.6182, 0.8762, 0.0488], ["As", 0.8785, 0.613, 0.0465], ["Al", 0.0028, 0.2827, 0.9944], ["In", 0.2589, 0.9774, 0.9976], ["Al", 0.9631, 0.7603, 0.0032], ["In", 0.2834, 0.4729, 0.9946], ["Al", 0.4808, 0.2453, 0.9957], ["In", 0.7607, 0.9808, 0.0004], ["Al", 0.5066, 0.7676, 0.9969], ["In", 0.7753, 0.4698, 0.9943], ["O", 0.5587, 0.3023, 0.641], ["O", 0.8271, 0.7339, 0.8947], ["O", 0.4681, 0.251, 0.787], ["O", 0.1876, 0.3117, 0.8052], ["O", 0.7786, 0.0388, 0.66], ["O", 0.321, 0.3821, 0.6422], ["Sc", 0.4615, 0.9998, 0.94], ["Sc", 0.5631, 0.8698, 0.6253], ["Sc", 0.9124, 0.7602, 0.6536], ["O", 0.3988, 0.3498, 0.9715], ["O", 0.6091, 0.1794, 0.7048], ["Ga", 0.7187, 0.9303, 0.6957], ["O", 0.639, 0.51, 0.6648], ["O", 0.0192, 0.382, 0.6523], ["O", 0.1536, 0.6177, 0.4787], ["O", 0.0505, 0.1787, 0.9622], ["O", 0.8012, 0.9546, 0.743], ["Sc", 0.1787, 0.1839, 0.651], ["Sc", 0.6726, 0.4044, 0.6056], ["O", 0.9772, 0.9181, 0.6839], ["O", 0.9734, 0.278, 0.8738], ["Sc", 0.2629, 0.962, 0.7809], ["O", 0.9375, 0.4008, 0.9689], ["O", 0.8326, 0.2735, 0.5035], ["O", 0.082, 0.6448, 0.7987], ["Sc", 0.6312, 0.6128, 0.9141], ["O", 0.5977, 0.7803, 0.5717], ["Sc", 0.587, 0.3512, 0.8207], ["O", 0.4347, 0.9642, 0.8807], ["O", 0.6689, 0.3715, 0.7611], ["Sc", 0.0155, 0.9394, 0.8471], ["O", 0.4322, 0.2399, 0.5661], ["O", 0.9469, 0.5092, 0.5007], ["O", 0.6942, 0.1094, 0.7884], ["Sc", 0.9242, 0.2622, 0.6093], ["O", 0.2581, 0.0602, 0.5521], ["Sc", 0.3943, 0.5404, 0.8581], ["O", 0.1896, 0.4991, 0.9432], ["O", 0.7432, 0.2274, 0.5892], ["Sc", 0.3214, 0.7358, 0.6468], ["Ga", 0.9293, 0.0633, 0.675], ["Sc", 0.4194, 0.0632, 0.5748], ["Sc", 0.4689, 0.8364, 0.7446], ["O", 0.8875, 0.4616, 0.7211], ["O", 0.9299, 0.174, 0.7145], ["O", 0.1896, 0.9056, 0.8374], ["O", 0.6, 0.7074, 0.9618], ["Sc", 0.6269, 0.6673, 0.684], ["O", 0.097, 0.0293, 0.496], ["Sc", 0.4709, 0.3324, 0.9113], ["Sc", 0.0531, 0.2163, 0.8271], ["Sc", 0.9702, 0.1369, 0.9132], ["O", 0.367, 0.7114, 0.8619], ["O", 0.7917, 0.3452, 0.6499], ["Ga", 0.9606, 0.3574, 0.5143], ["Ga", 0.1424, 0.8898, 0.6905], ["O", 0.1447, 0.2604, 0.5937], ["O", 0.8681, 0.8501, 0.9762], ["O", 0.7502, 0.3935, 0.8402], ["O", 0.3578, 0.8269, 0.7902], ["Sc", 0.8535, 0.148, 0.768], ["O", 0.0989, 0.0915, 0.8707], ["O", 0.4039, 0.0203, 0.7406], ["O", 0.5689, 0.436, 0.5133], ["O", 0.7108, 0.9904, 0.8653], ["O", 0.5153, 0.4803, 0.5901], ["O", 0.9472, 0.1251, 0.5555], ["Sc", 0.2657, 0.4397, 0.7046], ["O", 0.5875, 0.2569, 0.8746], ["Sc", 0.6184, 0.3568, 0.7022], ["O", 0.7458, 0.5217, 0.5715], ["O", 0.5232, 0.1742, 0.9492], ["O", 0.5036, 0.502, 0.9043], ["Sc", 0.9823, 0.5952, 0.7492], ["Ga", 0.9521, 0.8026, 0.921], ["O", 0.0968, 0.8758, 0.561], ["Sc", 0.0345, 0.5306, 0.9369], ["O", 0.4747, 0.97, 0.523], ["O", 0.1237, 0.8997, 0.7487], ["Sc", 0.3727, 0.0022, 0.6782], ["O", 0.9405, 0.9552, 0.9035], ["O", 0.0185, 0.6967, 0.9582], ["O", 0.8653, 0.5811, 0.7942], ["O", 0.1812, 0.2809, 0.702], ["O", 0.8955, 0.8449, 0.8109], ["O", 0.2797, 0.7209, 0.5831], ["O", 0.6511, 0.9834, 0.9454], ["O", 0.497, 0.697, 0.6468], ["Sc", 0.4234, 0.4002, 0.5422], ["O", 0.0122, 0.1369, 0.637], ["Sc", 0.8978, 0.5913, 0.5622], ["Ga", 0.4138, 0.272, 0.6222], ["Ga", 0.7488, 0.8152, 0.5589], ["O", 0.3214, 0.8422, 0.6954], ["O", 0.5786, 0.8856, 0.7902], ["Ga", 0.2019, 0.9371, 0.5237], ["O", 0.2287, 0.5507, 0.8484], ["O", 0.6045, 0.7588, 0.8759], ["O", 0.9661, 0.3974, 0.5714], ["O", 0.2035, 0.0278, 0.677], ["O", 0.5669, 0.0416, 0.6133], ["O", 0.427, 0.6372, 0.5296], ["Sc", 0.023, 0.3284, 0.7186], ["Sc", 0.9522, 0.8681, 0.7514], ["O", 0.9407, 0.2982, 0.7816], ["O", 0.8974, 0.5989, 0.635], ["O", 0.0808, 0.6079, 0.5726], ["O", 0.3776, 0.3482, 0.8607], ["Sc", 0.6606, 0.1544, 0.6413], ["O", 0.7383, 0.7944, 0.6645], ["Sc", 0.7695, 0.1372, 0.5382], ["O", 0.2875, 0.8191, 0.5048], ["O", 0.1044, 0.2919, 0.5032], ["Ga", 0.3324, 0.2544, 0.8171], ["O", 0.374, 0.4221, 0.4801], ["O", 0.4142, 0.8745, 0.9792], ["Sc", 0.2002, 0.7216, 0.8412], ["O", 0.6052, 0.6132, 0.4733], ["O", 0.9331, 0.7265, 0.7171], ["Sc", 0.1166, 0.1645, 0.5425], ["O", 0.9633, 0.0684, 0.8037], ["O", 0.124, 0.7728, 0.6492], ["Sc", 0.2603, 0.0261, 0.8758], ["Sc", 0.6692, 0.1309, 0.904], ["Ga", 0.8857, 0.467, 0.6636], ["O", 0.8906, 0.7873, 0.5871], ["O", 0.7724, 0.6984, 0.522], ["Sc", 0.9435, 0.946, 0.546], ["Ga", 0.1225, 0.7496, 0.592], ["Sc", 0.2517, 0.6073, 0.5333], ["O", 0.3129, 0.5119, 0.7616], ["O", 0.4027, 0.8949, 0.6095], ["O", 0.7705, 0.9686, 0.5551], ["O", 0.9513, 0.5213, 0.8826], ["O", 0.5311, 0.6696, 0.7362], ["O", 0.561, 0.9097, 0.6912], ["Sc", 0.8171, 0.4232, 0.7844], ["O", 0.8065, 0.2073, 0.9195], ["O", 0.4642, 0.4359, 0.7096], ["Sc", 0.5439, 0.1233, 0.7579], ["O", 0.2919, 0.0395, 0.9384], ["O", 0.6488, 0.1206, 0.4896], ["O", 0.296, 0.1014, 0.8207], ["Sc", 0.9281, 0.6598, 0.8454], ["O", 0.1077, 0.4759, 0.7356], ["Sc", 0.1302, 0.4291, 0.5975], ["Sc", 0.4209, 0.7975, 0.5482], ["Sc", 0.7129, 0.8607, 0.9048], ["Sc", 0.7299, 0.9441, 0.806], ["Sc", 0.4752, 0.8311, 0.8444], ["Sc", 0.1779, 0.4852, 0.7964], ["Sc", 0.8399, 0.379, 0.8928], ["Ga", 0.4668, 0.5348, 0.757], ["O", 0.9068, 0.9086, 0.4885], ["O", 0.7393, 0.4874, 0.9318], ["O", 0.3525, 0.1347, 0.6366], ["O", 0.3029, 0.5817, 0.6685], ["O", 0.51, 0.5063, 0.8109], ["O", 0.2624, 0.4598, 0.5592], ["Sc", 0.4531, 0.5101, 0.6472], ["O", 0.052, 0.7631, 0.8737], ["Sc", 0.6113, 0.5908, 0.5369]]}, "structure_after_r2scan": {"lattice_angstrom": [[11.771, 0.0, 0.0], [0.0, 11.771, 0.0], [0.0, 0.0, 32.254]], "sites_fractional": [["Al", 0.9947, 0.9773, 0.4569], ["In", 0.253, 0.3033, 0.455], ["Al", 0.0285, 0.548, 0.4592], ["In", 0.2472, 0.7394, 0.4455], ["Al", 0.5347, 0.0222, 0.4776], ["In", 0.7362, 0.2357, 0.4501], ["Al", 0.5096, 0.4894, 0.465], ["In", 0.7345, 0.7272, 0.4584], ["As", 0.1025, 0.3948, 0.409], ["As", 0.3885, 0.1346, 0.4236], ["As", 0.1145, 0.8757, 0.407], ["As", 0.4004, 0.6206, 0.4106], ["As", 0.611, 0.3752, 0.4102], ["As", 0.8954, 0.1221, 0.4118], ["As", 0.6096, 0.8828, 0.42], ["As", 0.8899, 0.6373, 0.4114], ["Al", 0.0011, 0.2517, 0.3652], ["In", 0.2606, 0.0115, 0.3685], ["Al", 0.9997, 0.752, 0.3628], ["In", 0.2553, 0.507, 0.3647], ["Al", 0.4966, 0.2469, 0.3672], ["In", 0.7492, 0.9972, 0.3683], ["Al", 0.503, 0.756, 0.3673], ["In", 0.7538, 0.5016, 0.3666], ["As", 0.1142, 0.125, 0.3193], ["As", 0.3858, 0.375, 0.3193], ["As", 0.1142, 0.625, 0.3193], ["As", 0.3858, 0.875, 0.3193], ["As", 0.6142, 0.125, 0.3193], ["As", 0.8858, 0.375, 0.3193], ["As", 0.6142, 0.625, 0.3193], ["As", 0.8858, 0.875, 0.3193], ["Al", 0.0, 0.0, 0.2737], ["In", 0.25, 0.25, 0.2737], ["Al", 0.0, 0.5, 0.2737], ["In", 0.25, 0.75, 0.2737], ["Al", 0.5, 0.0, 0.2737], ["In", 0.75, 0.25, 0.2737], ["Al", 0.5, 0.5, 0.2737], ["In", 0.75, 0.75, 0.2737], ["As", 0.1142, 0.375, 0.2281], ["As", 0.3858, 0.125, 0.2281], ["As", 0.1142, 0.875, 0.2281], ["As", 0.3858, 0.625, 0.2281], ["As", 0.6142, 0.375, 0.2281], ["As", 0.8858, 0.125, 0.2281], ["As", 0.6142, 0.875, 0.2281], ["As", 0.8858, 0.625, 0.2281], ["Al", 0.0, 0.25, 0.1825], ["In", 0.25, 0.0, 0.1825], ["Al", 0.0, 0.75, 0.1825], ["In", 0.25, 0.5, 0.1825], ["Al", 0.5, 0.25, 0.1825], ["In", 0.75, 0.0, 0.1825], ["Al", 0.5, 0.75, 0.1825], ["In", 0.75, 0.5, 0.1825], ["As", 0.1142, 0.125, 0.1369], ["As", 0.3858, 0.375, 0.1369], ["As", 0.1142, 0.625, 0.1369], ["As", 0.3858, 0.875, 0.1369], ["As", 0.6142, 0.125, 0.1369], ["As", 0.8858, 0.375, 0.1369], ["As", 0.6142, 0.625, 0.1369], ["As", 0.8858, 0.875, 0.1369], ["Al", 0.9976, 0.0056, 0.0887], ["In", 0.2499, 0.2484, 0.091], ["Al", 0.0046, 0.4969, 0.0908], ["In", 0.2546, 0.7429, 0.0881], ["Al", 0.5014, 0.9993, 0.0917], ["In", 0.7503, 0.2462, 0.0895], ["Al", 0.5048, 0.4979, 0.0876], ["In", 0.7508, 0.7461, 0.0925], ["As", 0.1238, 0.3788, 0.0446], ["As", 0.3804, 0.1149, 0.0451], ["As", 0.1059, 0.8687, 0.043], ["As", 0.396, 0.6231, 0.0389], ["As", 0.6147, 0.363, 0.0394], ["As", 0.8862, 0.1325, 0.0397], ["As", 0.6169, 0.8736, 0.0487], ["As", 0.8759, 0.6108, 0.0461], ["Al", 1.0, 0.2798, 0.9943], ["In", 0.2555, 0.9772, 0.9983], ["Al", 0.96, 0.7575, 0.0031], ["In", 0.2804, 0.4717, 0.9945], ["Al", 0.4766, 0.2427, 0.9961], ["In", 0.7578, 0.9793, 0.0003], ["Al", 0.5062, 0.7688, 0.996], ["In", 0.774, 0.4668, 0.994], ["O", 0.5518, 0.295, 0.6421], ["O", 0.8199, 0.7337, 0.8948], ["O", 0.4642, 0.2421, 0.7875], ["O", 0.1828, 0.3046, 0.8045], ["O", 0.7716, 0.0328, 0.6608], ["O", 0.3139, 0.3773, 0.6419], ["Sc", 0.4554, 0.9977, 0.9403], ["Sc", 0.5585, 0.8633, 0.6261], ["Sc", 0.9066, 0.7544, 0.6539], ["O", 0.3939, 0.3464, 0.972], ["O", 0.6015, 0.1707, 0.7064], ["Ga", 0.7125, 0.9244, 0.6965], ["O", 0.6297, 0.501, 0.6659], ["O", 0.0169, 0.3762, 0.6528], ["O", 0.1504, 0.6149, 0.479], ["O", 0.0499, 0.1782, 0.9616], ["O", 0.7943, 0.9492, 0.7438], ["Sc", 0.1731, 0.1778, 0.6512], ["Sc", 0.6676, 0.3979, 0.6066], ["O", 0.9708, 0.9126, 0.6839], ["O", 0.9693, 0.2747, 0.8734], ["Sc", 0.2565, 0.9565, 0.7809], ["O", 0.9342, 0.3976, 0.9683], ["O", 0.8292, 0.2693, 0.5046], ["O", 0.076, 0.6404, 0.7988], ["Sc", 0.622, 0.6045, 0.9134], ["O", 0.5943, 0.775, 0.5724], ["Sc", 0.582, 0.3435, 0.8213], ["O", 0.4295, 0.9554, 0.8812], ["O", 0.663, 0.3648, 0.7615], ["Sc", 0.0107, 0.9351, 0.8473], ["O", 0.4278, 0.2342, 0.5662], ["O", 0.9449, 0.5049, 0.5011], ["O", 0.6895, 0.1043, 0.7908], ["Sc", 0.9185, 0.2578, 0.6095], ["O", 0.2531, 0.0518, 0.5529], ["Sc", 0.3842, 0.5326, 0.8588], ["O", 0.1876, 0.5002, 0.9429], ["O", 0.737, 0.221, 0.5902], ["Sc", 0.3166, 0.7303, 0.6473], ["Ga", 0.9228, 0.0575, 0.675], ["Sc", 0.4147, 0.0577, 0.5748], ["Sc", 0.4617, 0.8309, 0.7442], ["O", 0.8822, 0.4549, 0.7215], ["O", 0.9266, 0.1656, 0.7153], ["O", 0.1842, 0.899, 0.8375], ["O", 0.5987, 0.7179, 0.9578], ["Sc", 0.6225, 0.6588, 0.685], ["O", 0.0903, 0.0207, 0.4969], ["Sc", 0.4641, 0.325, 0.9118], ["Sc", 0.0472, 0.2106, 0.8267], ["Sc", 0.9685, 0.1339, 0.9132], ["O", 0.3593, 0.7036, 0.8606], ["O", 0.7899, 0.3413, 0.6494], ["Ga", 0.958, 0.3529, 0.5143], ["Ga", 0.1357, 0.8848, 0.6903], ["O", 0.1417, 0.2533, 0.5938], ["O", 0.8645, 0.8478, 0.9765], ["O", 0.7448, 0.3879, 0.8404], ["O", 0.352, 0.8217, 0.7899], ["Sc", 0.8462, 0.1423, 0.7685], ["O", 0.095, 0.0876, 0.8698], ["O", 0.3964, 0.0134, 0.7409], ["O", 0.5658, 0.4326, 0.5133], ["O", 0.702, 0.9783, 0.8671], ["O", 0.5101, 0.4717, 0.5907], ["O", 0.9426, 0.1192, 0.5557], ["Sc", 0.2592, 0.4347, 0.7051], ["O", 0.5821, 0.2504, 0.8751], ["Sc", 0.6054, 0.348, 0.7038], ["O", 0.7413, 0.5152, 0.5724], ["O", 0.517, 0.171, 0.9494], ["O", 0.4947, 0.4953, 0.9048], ["Sc", 0.9771, 0.5893, 0.7494], ["Ga", 0.9445, 0.8014, 0.9214], ["O", 0.0906, 0.8673, 0.5609], ["Sc", 0.0317, 0.5283, 0.9365], ["O", 0.4721, 0.9655, 0.5232], ["O", 0.1177, 0.8947, 0.7483], ["Sc", 0.3677, 0.9971, 0.6784], ["O", 0.9415, 0.9535, 0.9041], ["O", 0.0127, 0.6939, 0.9576], ["O", 0.8601, 0.5755, 0.7943], ["O", 0.1764, 0.2745, 0.7024], ["O", 0.8903, 0.8387, 0.8111], ["O", 0.275, 0.7147, 0.5836], ["O", 0.6441, 0.9801, 0.9465], ["O", 0.492, 0.6897, 0.6478], ["Sc", 0.4202, 0.3951, 0.5419], ["O", 0.0057, 0.1328, 0.6375], ["Sc", 0.8933, 0.5846, 0.563], ["Ga", 0.407, 0.2671, 0.6221], ["Ga", 0.7451, 0.8098, 0.5596], ["O", 0.3167, 0.8369, 0.6956], ["O", 0.5709, 0.8873, 0.7895], ["Ga", 0.1964, 0.9298, 0.5243], ["O", 0.2184, 0.543, 0.8492], ["O", 0.5977, 0.7453, 0.8731], ["O", 0.9632, 0.3908, 0.5716], ["O", 0.1981, 0.0213, 0.6764], ["O", 0.5611, 0.0346, 0.6136], ["O", 0.4243, 0.6322, 0.5306], ["Sc", 0.0177, 0.3206, 0.7194], ["Sc", 0.9458, 0.8627, 0.7517], ["O", 0.9347, 0.2922, 0.7816], ["O", 0.8915, 0.593, 0.6358], ["O", 0.0762, 0.6007, 0.5739], ["O", 0.3705, 0.3402, 0.8609], ["Sc", 0.6527, 0.1473, 0.642], ["O", 0.7324, 0.7874, 0.666], ["Sc", 0.7659, 0.1324, 0.5387], ["O", 0.2838, 0.8133, 0.5056], ["O", 0.1007, 0.2852, 0.5035], ["Ga", 0.3273, 0.2477, 0.8168], ["O", 0.3719, 0.4192, 0.4797], ["O", 0.4098, 0.8739, 0.98], ["Sc", 0.1915, 0.7145, 0.8416], ["O", 0.6036, 0.6103, 0.4737], ["O", 0.9283, 0.7211, 0.7176], ["Sc", 0.1121, 0.1577, 0.5427], ["O", 0.9553, 0.0625, 0.8042], ["O", 0.1193, 0.7679, 0.6494], ["Sc", 0.2553, 0.0196, 0.8758], ["Sc", 0.6654, 0.1232, 0.904], ["Ga", 0.8838, 0.4611, 0.6642], ["O", 0.8851, 0.7813, 0.5883], ["O", 0.7698, 0.6926, 0.5228], ["Sc", 0.939, 0.9403, 0.5452], ["Ga", 0.1181, 0.7427, 0.5925], ["Sc", 0.2485, 0.6024, 0.5333], ["O", 0.3049, 0.5093, 0.7624], ["O", 0.3987, 0.8873, 0.6099], ["O", 0.7678, 0.9629, 0.5554], ["O", 0.9434, 0.5181, 0.8829], ["O", 0.5258, 0.6627, 0.7369], ["O", 0.555, 0.9049, 0.6916], ["Sc", 0.8113, 0.4177, 0.7846], ["O", 0.8031, 0.2007, 0.919], ["O", 0.4535, 0.4299, 0.7107], ["Sc", 0.5386, 0.1103, 0.7598], ["O", 0.2854, 0.0355, 0.938], ["O", 0.6468, 0.1155, 0.4898], ["O", 0.2924, 0.0945, 0.8206], ["Sc", 0.9201, 0.6568, 0.8457], ["O", 0.1016, 0.4689, 0.7363], ["Sc", 0.1286, 0.4221, 0.5976], ["Sc", 0.4167, 0.7926, 0.5488], ["Sc", 0.6958, 0.8472, 0.9075], ["Sc", 0.7245, 0.9378, 0.8078], ["Sc", 0.4685, 0.8238, 0.8437], ["Sc", 0.17, 0.4788, 0.7969], ["Sc", 0.8356, 0.3739, 0.8929], ["Ga", 0.4588, 0.53, 0.758], ["O", 0.9004, 0.9025, 0.4875], ["O", 0.7322, 0.4833, 0.9318], ["O", 0.3477, 0.1293, 0.6369], ["O", 0.2959, 0.5759, 0.6688], ["O", 0.5015, 0.4979, 0.8115], ["O", 0.2587, 0.4538, 0.5586], ["Sc", 0.4469, 0.505, 0.6475], ["O", 0.0445, 0.7581, 0.874], ["Sc", 0.6091, 0.5864, 0.5368]]}, "definitions": "The barrier for holes is the channel's valence edge less the insulator's, and that for electrons is the insulator's conduction edge less the channel's. By our own rule, the glass's valence edge passes over one filled level for every 20 anions, which in oxides usually puts it 0.2 to 0.7 eV under the highest, and with nitrogen can put it further. Its conduction edge passes over up to as many empty levels that are spread over fewer than ten atoms.", "run_times": ["r²SCAN and HSE06 on the channel's crystal in our DFT code (8 atoms): 322 s on 16 vCPUs (Intel Xeon).", "melt, quench and vibrations of the glass with PET-MAD, 6 runs (110 atoms): 1,062 to 2,281 s each on 4 vCPUs (AMD EPYC, Intel Xeon).", "r²SCAN relaxation of the glass in our DFT code, 6 runs (110 atoms): 134 to 514 s each on 16 vCPUs (AMD EPYC, Intel Xeon).", "levels of the glass in our DFT code, once with HSE06 and twice with dielectric-dependent PBE0, 6 runs (110 atoms): 284 to 524 s each on 16 vCPUs (AMD EPYC, Intel Xeon).", "melt and quench of the insulator on the channel with PET-MAD, 10 runs (250 atoms): 617 to 1,292 s each on 16 vCPUs (AMD EPYC, Intel Xeon).", "r²SCAN relaxation of the stack in our DFT code, 10 runs (250 atoms): 325 to 581 s each on 16 vCPUs (AMD EPYC, Intel Xeon)."]}